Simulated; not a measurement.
{"formula": "YbCoB5O10", "space_group": "P2_1/c", "property": "a calculation that gave no result", "of": {"calculation": "an absorption spectrum", "settings": {"gap": "HSE06", "wavelength": 589, "thickness": 500}}, "method": {"name": "an absorption spectrum, for the crystal as relaxed in r²SCAN+U (U = 2.3 eV on Co)", "program": "dft"}, "notes": ["The remaining notes are on the crystal's structure and ground state.", "r²SCAN binds trivalent Yb too weakly, by about 0.6 eV for each Yb atom beyond its usual error, and divalent YbCl₂ by 0.4, in our tests against measurement. It also puts Yb's filled 4f levels too high, which narrows the gap of a compound of divalent Yb or closes it.", "Beside the open 4f shell of trivalent Ce, Eu or Yb, the gap in r²SCAN+U usually opens at the 4f levels, and was 4 to 8 times too narrow in our tests on five oxides.", "r²SCAN+U can choose the wrong magnetic order, or give one to a crystal that really has none."], "caution": "The crystal's structure or ground state is in some doubt; see the notes after the results.", "structure": {"cell": {"a": 8.485, "b": 7.597, "c": 12.191, "beta": 130.05}, "sites": [["Yb", "4e", 0.058, 0.1864, 0.2462], ["Co", "4e", 0.4681, 0.5977, 0.8683], ["B", "4e", 0.0815, 0.6763, 0.5996], ["B", "4e", 0.1503, 0.604, 0.9866], ["B", "4e", 0.2816, 0.0319, 0.0577], ["B", "4e", 0.3334, 0.5709, 0.2492], ["B", "4e", 0.4736, 0.1877, 0.9097], ["O", "4e", 0.024, 0.7336, 0.973], ["O", "4e", 0.1011, 0.113, 0.9235], ["O", "4e", 0.1143, 0.559, 0.8655], ["O", "4e", 0.1828, 0.6998, 0.2212], ["O", "4e", 0.2323, 0.5321, 0.6485], ["O", "4e", 0.3034, 0.5317, 0.117], ["O", "4e", 0.3093, 0.095, 0.7965], ["O", "4e", 0.3319, 0.6229, 0.5089], ["O", "4e", 0.4178, 0.1527, 0.4283], ["O", "4e", 0.4614, 0.1471, 0.144]], "relaxed_in": "r²SCAN+U (U = 2.3 eV on Co)", "starting_structure": "a measured one from the Crystallography Open Database"}, "ground_state": {"method": "r²SCAN+U", "program": "dft", "energy_above_hull_meV_per_atom": 2, "magnetic_order": "antiferromagnetic", "kind_of_order_is_decided_in_this_method": false}, "notes_on_the_results": {"notes": ["The electrons settled in another state when the spectrum was calculated.", "The remaining notes are on the crystal's structure and ground state.", "The magnetic order is undecided, since the lowest states are too close to rank with confidence.", "The gap depends on the order: in r²SCAN+U and on the same k-points, another state, with a net moment of 2.0 μB per formula unit, has a gap that is 0.07 eV narrower.", "The ground state's band edges weren't searched for again with spin–orbit coupling, so its gap with that may be too wide."]}, "run_times": {"this_calculation": ["HSE06 single point with band energies (68 atoms, 12 k-points, bands at 6 k-points, spin-polarised): 34 min on 32 vCPUs (AMD EPYC).", "r²SCAN+U single point with independent-particle optics, with its SCF unconverged, 4 runs (68 atoms, 72 k-points, spin-polarised): from 15 min (1 k-point for the optics, 114 empty bands) to 37 min (194 empty bands) on 16 vCPUs (AMD EPYC), summing to 1.8 h.", "r²SCAN+U single point with independent-particle optics (68 atoms, 72 k-points, 1 k-point for the optics, 114 empty bands, spin-polarised): 46 min on 32 vCPUs (AMD EPYC).", "Together these used 72 vCPU-hours."]}}